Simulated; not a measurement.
{"series": "The residual resistivity of aluminides with Ar on sites of Al, about 3 for each 100 of all the crystal's sites", "what_changes": "the host", "about": "These values are gathered from the members' own records, and the series may have further members that aren't given here. A pair of members is compared in the methods that have both. The methods disagree on it if two put it in opposite orders, each by more than any stated margin, and it's otherwise too close to tell if one is within that margin. Signs are counted likewise. A percentage is null where the mean size is within the margin. Agreement between methods doesn't show that they're right.", "quantities": [{"quantity": "the residual resistivity, in µΩ·cm", "methods_and_checks": ["The Kubo–Greenwood formula on plane-wave DFT in VASP, with our own extrapolation from an added scattering rate η to none, in three random supercells of about 200 sites, with their atoms at rest after relaxations by a learned potential and then PBEsol. The cells' scatter leaves a value unsure by several per cent or more, in all the methods alike, so close members' order is unsure. We didn't calculate whether a crystal would hold so much disorder. We compared about 680 of our results with about 3 defects for each 100 sites, in PBEsol, with the dilute limit by another method and program, which they needn't match exactly. In hosts with ample carriers, about 530 defects with no spin gave a median of 0.99 times that limit, with four fifths between 0.78 and 1.22 times, and all between 0.3 and 2.5. Another 70 weak scatterers, whose limit is under 5 µΩ·cm, gave 0.8 to 2.3 times, and 34 that were run with spin 0.2 to 1.9. In semimetals and other hosts with few carriers, 46 gave 0.1 to 3.3 times. That leaves out the cases that we call unresolved and ten whose guests lay in another place, and no larger amount was compared. The functionals share these errors, so their spread is no bound on them. This method narrowly passed its lab check on crystals. r²SCAN (or PBEsol, for three with moments) was off by a factor of 1.32 on average, where our limit for passing is 1.35, against the measured residual resistivities of 21 crystals with 2 to 26% of vacancies or solutes. It gave 0.6 to 1.3 times the measured value, but 3.5 times for one nitride whose perfect crystal is unstable. It put in the right order all ten pairs that differ only in amount, and whose measured values differ by over 20%. None had interstitials or exchanged atoms, and none was of NiAl, TiN, Ru, Mo, Rh or Ir."], "members": [{"member": "CuAl2 (θ phase), with 2.9 for each 100 of all its sites, which is 4% of its Al sites", "note": "In the relaxation up to 14 of a cell's atoms on sites moved by over 0.6 Å, so many of its defects may have changed their form, and the name says only how they began.", "r²SCAN": 29.9, "PBEsol": 27.8, "LDA": 27.3}, {"member": "NiAl (CsCl type), with 2.8 for each 100 of all its sites, which is 6% of its Al sites", "note": "In the relaxation up to 3 of a cell's atoms on sites moved by over 0.6 Å, so many of its defects may have changed their form, and the name says only how they began.", "r²SCAN": 31.6, "PBEsol": 31.0, "LDA": 30.5}], "agreement": {"margin": 2.0, "all methods": {"on_each_member's_sign": {"agree": 2, "disagree": 0}, "on_each_pair's_order": {"agree": 0, "disagree": 0, "too_close_to_tell": 1}}, "PBEsol against r²SCAN": {"on_each_member's_sign": {"agree": 2, "disagree": 0}, "on_each_pair's_order": {"agree": 0, "disagree": 0, "too_close_to_tell": 1}, "mean_difference": -1.35, "mean_absolute_difference_as_percent_of_the_mean_size": 4.4, "mean_absolute_difference_in_changes_between_members_as_percent_of_their_mean_size": null}, "LDA against r²SCAN": {"on_each_member's_sign": {"agree": 2, "disagree": 0}, "on_each_pair's_order": {"agree": 0, "disagree": 0, "too_close_to_tell": 1}, "mean_difference": -1.85, "mean_absolute_difference_as_percent_of_the_mean_size": 6.0, "mean_absolute_difference_in_changes_between_members_as_percent_of_their_mean_size": null}}}]}